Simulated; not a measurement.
{"film": "amorphous In–Ga–Zn oxide (In:Ga:Zn = 5:1:3)", "defect": "an oxygen vacancy", "method": "Plane-wave PAW DFT in VASP 6.6.1, with the potentials In_d, Ga_d_GW, Zn, O and H, at 450 eV, in a periodic amorphous cell of about 72 metal atoms, made self-consistent at the one k-point (¼, ¼, ¼). Each run begins with a rough one in PBEsol, which in a charged cell gives a BRMIX warning, as it starts from neutral atoms. Every run is a single point at a structure that r²SCAN relaxed in our DFT code, in a cell that a learned potential had quenched. A defect's structure is a minimum from a search about one site. It needn't be the lowest there, nor its charge the stable one. The cell has one defect for about 100 O, and a uniform background cancels any charge. Its O are matched to the perfect film's by the least movement, which also names any vacant site, and a distance from the defect is from the nearest of that site and its H. r²SCAN and LAK are meta-GGAs, and HSE06 is a screened hybrid. A quadrupole coupling, as NMR sees it, is C_Q = eQV_zz/h, where V_zz is the largest principal value in size of the electric field gradient at the nucleus, with the atoms at rest and no spin. η is that tensor's asymmetry, from 0 to 1, and near 1 the sign of C_Q means little. Q is 2.85783 for ²H, −25.58 for ¹⁷O, 772 for ¹¹⁵In, 107 for ⁷¹Ga and 122 for ⁶⁷Zn, in mb (Pyykkö, Mol. Phys. 116, 1328, 2018), the last good to 8%. The cores are frozen, so their polarisation is left out. The atoms described are any H, any hydroxyl's O, the nearest metal to any H on metal and, where electrons are trapped, the nearby metal or pair of metals whose spheres gain most s electrons in r²SCAN. Beside an H, those must also match the metals that hold the electrons in our DFT code. If that leaves no O or no metal, the most changed one is added, which is that within 4 Å whose 1s level the defect moves most, up or down. In, Ga and Zn count as bonded to O within 2.65, 2.35 and 2.5 Å, and to H within 2.45, 2.2 and 2.25, and H to O within 1.3.", "film's_making": "The film is modelled by 6 cubic, periodic and stoichiometric cells of 168 atoms, with no surface and no hydrogen of their own. A learned potential cooled each from a melt, at 10 K/ps from 1,900 to 700 K, at no pressure. 2 more of this film's cells were dropped for beginning to crystallise. r²SCAN relaxed the cells to zero pressure, though a cube keeps a shear stress of about 1 GPa, and aged them: it put a vacancy (neutral, and +2) or a proton at each O, or a hydride beside each metal atom, relaxed, undid that and relaxed again, and kept any form that was over 0.04 eV lower with no O–O or metal–metal bond. A wider search can still find lower ones. A sputtered or ALD film isn't made so, and its structure may differ.", "known_errors": "Against PySCF's r²SCAN with all electrons in 11 small molecules, the gradients at In, Ga and Zn were on average 10 to 12% too small with the usual potentials, and 2 to 4% with semicore ones, which free the next s and p shells. With either they were about 4% too small at O, and 3% too large at H. In four cells of amorphous InGaZnO₄, semicore potentials raised In's by 10%, Ga's by 9% and Zn's by 4%. No value here is corrected for that. In five defects' cells with the usual potentials, a cutoff of 600 eV or four k-points moved an element's in r²SCAN by under 1% on average. No larger cell was tried, and no second code has repeated a film.", "lab_check": "Against seven measured couplings of Zn, Ga and O in crystalline oxides and hydroxides, r²SCAN's median miss was 20%, which misses our bar of 15%, LAK's 20% and HSE06's 18%. r²SCAN's were 20 to 26% too small at three Ga, 43% at the one Zn, and up to 17% too large at three O. With semicore potentials, which we tried afterwards, its median miss was 18%. We found none at In or H, or in a film.", "series": "Quadrupole couplings: oxygen vacancies in amorphous In–Ga–Zn oxide (In:Ga:Zn = 5:1:3)", "cell": {"name": "cell 4, site 110", "atoms_with_no_defect": "In40 Ga8 Zn24 O96", "side_Å": 13.02, "film's_density_g/cm³": 6.31}, "charge": "0", "metals_about_the_vacant_site_in_the_perfect_film": "In3Zn", "atoms_within_4_Å_of_the_defect_or_described_below,_by_their_numbers_in_this_cell,_xyz_in_Å": "the vacant site: 0.00 0.00 0.00; In 8: -0.77 0.38 -1.44; In 37: -1.01 -0.81 1.21; In 3: 1.59 -1.77 -1.18; Zn 48: 0.32 2.06 1.74; O 93: 0.84 -0.48 -2.63; O 157: 0.25 0.49 2.82; O 72: 2.10 -2.18 0.79; O 159: -0.01 -3.08 -0.63; O 79: -0.08 2.65 -1.76; O 166: -2.54 1.44 -1.47; O 150: -0.06 -2.37 2.26; O 108: 1.55 2.84 0.56; O 89: -2.61 -2.04 0.44; O 135: -1.62 2.59 1.47; O 116: -1.80 -1.36 -2.54; In 14: 1.47 -1.21 3.03; O 109: -2.77 -0.09 2.30; O 88: 3.45 -0.72 -1.37; In 15: -1.82 3.29 -0.60; In 28: -2.05 -3.08 -1.29", "nuclei": [{"nucleus": "¹⁷O of atom 89", "is": "the most changed O within 4 Å", "neighbours_(and_how_many_O_each_metal_has)": "Ga at 1.83 Å (5 O), In at 2.10 Å (5 O), In at 2.16 Å (4 O)", "from_the_defect_Å": 3.34, "in_the_perfect_film": "Ga at 1.84 Å (5 O), In at 2.10 Å (5 O), In at 2.11 Å (5 O)", "moved_from_there_Å": 0.05, "in_the_perfect_film_in_r²SCAN": {"C_Q_MHz": 4.46, "η": 0.56}, "C_Q_MHz": {"r²SCAN": 4.33, "LAK": 3.88, "HSE06": 4.65}, "η": {"r²SCAN": 0.85, "LAK": 0.92, "HSE06": 0.84}}, {"nucleus": "¹¹⁵In of atom 37", "is": "a metal with a share of the trapped electrons", "neighbours": "O at 2.11, 2.16, 2.20 and 2.42 Å; nearest metal In at 2.92 Å", "from_the_defect_Å": 1.77, "in_the_perfect_film": "O at 2.06, 2.10, 2.10, 2.14 and 2.35 Å; nearest metal Ga at 2.96 Å", "moved_from_there_Å": 0.37, "s_electrons_gained_in_r²SCAN": 0.1, "in_the_perfect_film_in_r²SCAN": {"C_Q_MHz": 160, "η": 0.8}, "C_Q_MHz": {"r²SCAN": 188, "LAK": -195, "HSE06": 199}, "η": {"r²SCAN": 0.9, "LAK": 0.99, "HSE06": 0.93}}, {"nucleus": "¹¹⁵In of atom 8", "is": "a metal with a share of the trapped electrons", "neighbours": "O at 2.06, 2.17, 2.30 and 2.39 Å; nearest metal In at 2.92 Å", "from_the_defect_Å": 1.68, "in_the_perfect_film": "O at 2.03, 2.10, 2.12, 2.24 and 2.25 Å; nearest metal Zn at 3.11 Å", "moved_from_there_Å": 0.46, "s_electrons_gained_in_r²SCAN": 0.09, "in_the_perfect_film_in_r²SCAN": {"C_Q_MHz": -304, "η": 0.3}, "C_Q_MHz": {"r²SCAN": 242, "LAK": 250, "HSE06": 256}, "η": {"r²SCAN": 0.99, "LAK": 0.87, "HSE06": 0.97}}], "other_atoms_within_4_Å": {"columns": "the atom (and its neighbours), its distance from the defect in Å, C_Q in MHz in the perfect film in r²SCAN, the same here in r²SCAN, LAK and HSE06, and η here in r²SCAN", "rows": ["In 3 (5 O, was 6 O) 2.66 222 -179 -177 -190 0.92", "Zn 48 (4 O) 2.71 -26.5 -28.8 -29.1 -30.0 0.87", "O 93 (In3Zn) 2.80 -2.95 2.56 2.40 2.75 0.86", "O 157 (In2Zn2) 2.88 2.30 2.86 2.55 3.03 0.65", "O 72 (In3Ga) 3.13 -2.53 2.43 -2.27 2.66 0.96", "O 159 (In3Ga) 3.14 -1.79 -1.69 -1.59 -1.79 0.34", "O 79 (In3Zn) 3.18 2.46 3.26 3.08 3.42 0.13", "O 166 (In3) 3.27 4.63 4.52 4.10 4.87 0.66", "O 150 (In2Ga) 3.27 3.16 3.54 3.31 3.70 0.44", "O 108 (In2Zn2) 3.28 1.85 2.06 1.81 2.22 0.65", "O 135 (In3Zn) 3.39 -2.36 2.23 2.13 2.29 0.93", "O 116 (In2Zn2) 3.40 -2.37 -1.91 -1.83 -2.04 0.75", "In 14 (5 O) 3.57 -293 -288 -285 -306 0.47", "O 109 (In2GaZn) 3.60 1.55 1.72 1.66 1.72 0.44", "O 88 (In4) 3.78 4.06 4.26 3.94 4.51 0.18", "In 15 (6 O) 3.81 65 32 32 33 0.58", "In 28 (5 O) 3.92 -172 -122 -121 -127 0.87"]}, "run_times": ["r²SCAN ground state, with core levels and field gradients, in VASP, 2 runs (167 to 168 atoms): 564 to 646 s each on 16 vCPUs (AMD EPYC).", "LAK ground state, with core levels and field gradients, in VASP (167 atoms): 1,094 s on 16 vCPUs (AMD EPYC).", "HSE06 ground state, with core levels and field gradients, in VASP (167 atoms): 1,701 s on 16 vCPUs (AMD EPYC)."]}